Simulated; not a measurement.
{"formula": "La3CuSiSe7", "space_group": "P6_3", "property": "point defect", "of": {"defect": "F on Se's site", "site": ["Se", "6c", 0.1079, 0.5837, 0.7292]}, "method": {"name": "HSE06 supercell at one k-point, with the atoms held where r²SCAN+rVV10 left them after a search in PBEsol, and corrected for its size", "program": "VASP 6.6.1, with our DFT code for the band gap and the permittivities, and pydefect 0.10.1 for the correction"}, "notes": ["Only the nearest neighbours are listed, so longer bonds may be left out.", "The remaining notes are on the crystal's structure and ground state.", "r²SCAN+rVV10 puts Cu's and Ag's filled d levels too high, so such a compound's gap is typically 0.6 to 1.1 eV too narrow, and can close."], "caution": "Some of these results are doubtful; see the notes after them.", "values": {"host_band_gap_eV": 2.27, "stable_charges": [1, -1], "transition_levels": [{"charges": "+1/-1", "above_valence_band_eV": 1.88, "below_conduction_band_eV": 0.39}]}, "structure": {"cell": {"a": 10.713, "c": 6.099}, "sites": [["La", "6c", 0.1281, 0.3565, 0], ["Cu", "2a", 0, 0, 0.4748], ["Si", "2b", "1/3", "2/3", 0.5874], ["Se", "2b", "1/3", "2/3", 0.2191], ["Se", "6c", 0.0899, 0.2516, 0.4855], ["Se", "6c", 0.1079, 0.5837, 0.7292]], "relaxed_in": "r²SCAN+rVV10", "starting_structure": "a calculated one from the Materials Project"}, "ground_state": {"method": "r²SCAN+rVV10", "program": "our DFT code", "energy_above_hull_meV_per_atom": 0, "magnetic_order": "none"}, "notes_on_the_results": {"notes": ["Charges from +1 to −1 were calculated, in a supercell of 48 atoms whose images lie 10.7 Å apart. There, at one mean-value k-point, away from Γ, VASP relaxed twelve defect structures with PBEsol, and then, with r²SCAN+rVV10, the best at each charge that the defect held. A relaxation stops, often at its first step in the second functional, once it is predicted to gain under 4 meV more in the first or 8 meV in the second, and that gain is counted. One that runs out of steps may have up to 50 meV left. The size correction (after Kumagai and Oba) uses a static permittivity of 14.6 to 15.7 by axis. Of three sites it is on the one that is lowest at a charge of +1, by 0.13 and 0.67 eV in PBEsol. Its other charges were started only there, and on another site its levels may differ.", "VASP then ran HSE06 on three of the defect's structures and on the perfect cell, with the atoms held. Those are the states that were stable in r²SCAN or might become so, and the hybrid hasn't tested any other charge. The valence-band top is the perfect cell's highest level, moved by r²SCAN's step from its k-point to the true top, and the gap of 2.3 eV is HSE06's by our DFT code.", "As the Fermi level rises through the gap, the defect's charge goes from +1 to −1. (+1/−1) lies 1.88 eV above the valence-band top and 0.39 eV below the conduction-band bottom. It takes more than one electron at once (negative U), and there the charge 0 lies 0.35 eV higher by a hydrogen-like estimate.", "Counting from the valence-band top, the study from r²SCAN+rVV10's energies, in the same gap, has (+1/−1) at 1.74 eV.", "At a charge of +1, it has 1 Si at 1.69 Å and 1 La at 2.87 Å, where Se had 1 Si at 2.29 Å and 3 La at 3.04 to 3.22 Å (of which 2 La are now 3.40 to 4.01 Å away), and lies 0.8 Å off the site. At a charge of −1, it has 2 La at 2.34 to 2.43 Å, where Se had 1 Si at 2.29 Å and 3 La at 3.04 to 3.22 Å (of which 1 La is now 3.76 Å away and 1 Si is now 3.00 Å away), and lies 1.1 Å off the site.", "Much of the conduction-band bottom lies on La, whose 4f levels r²SCAN+rVV10 misplaces, so the defect's levels are less sure than usual."], "on_the_method": {"known_error": "Twenty donors' levels were 0.13 eV from measured ones on average, but the eight deeper than 0.1 eV were 0.3 off and the worst 1.2."}}, "run_times": {"this_property": ["Our DFT code, r²SCAN single point (24 atoms, 36 k-points): 43 s on 4 vCPUs (AMD EPYC).", "Our DFT code, r²SCAN single point (24 atoms, 96 k-points): 17 s on 16 vCPUs (AMD EPYC).", "Our DFT code, r²SCAN single point with band energies, 2 runs (24 atoms, 36 k-points): 35 s (bands at 37 k-points) and 36 s (bands at 27 k-points) on 16 vCPUs (AMD EPYC).", "Our DFT code, HSE06 single point with band energies (24 atoms, 36 k-points, bands at 3 k-points): 6.8 min on 32 vCPUs (AMD EPYC).", "Our DFT code, r²SCAN single point with band energies (24 atoms, 45 k-points, bands at 4 k-points): 44 s on 4 vCPUs (AMD EPYC).", "Our DFT code, r²SCAN DFPT Γ-point phonons, permittivity and Born charges with their ground state (24 atoms, 45 k-points, further k-points of its own for the field's response): 3.4 min on 16 vCPUs (AMD EPYC).", "pydefect, finite-size charge corrections, 14 runs: 2 to 3 s each on 4 vCPUs (AMD EPYC), summing to 29 s.", "Its runs, timed or not, include those on the perfect crystal, and the semilocal search for the defect's structures."]}}